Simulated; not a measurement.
{"step": "CHNH* → CH* + NH*", "face": "RuAl(100)", "about": "Part of a network of reactions for the thermal atomic layer deposition of RuAl on itself. The slab was cut from the crystal at rev-vdW-DF2's lattice (a = 2.993 Å), and is 8.8 Å thick, with its lowest 57% of atoms held and Al outermost. In rev-vdW-DF2 it had the lowest surface energy of 8 endings of 5 low-index faces that aren't polar, each in its smallest cell, at chemical potentials midway between those of the film's equilibria with its two neighbouring solids. In rev-vdW-DF2's tests of this slab with Cl, CO and an adatom, a finer k-mesh than the energies' moved an energy of adsorption by up to 0.02 eV (0.9%), a wider cell (where the site was the same) by 0.02 eV (0.9%), and more held layers by 0.02 eV (1.2%), where the percentages are of those energies' mean size.", "method": "Plane-wave PAW DFT in our DFT code. rev-vdW-DF2 made the structures and vibrations, from starts that learned potentials proposed, and r²SCAN+rVV10, optB88-vdW and RPBE are single points on those structures. optB88-vdW is close kin to rev-vdW-DF2, so their agreement shows little, and RPBE has no dispersion, so it binds large fragments too weakly. A star marks what is adsorbed. Each fragment is alone in its cell on a clean face, where a film that grows is crowded and rough. Energies are electronic, with no zero-point energy unless they say so. The slab is Al48Ru36, with its lowest 48 atoms held, in a cell of 1.07 nm² by 25 Å, with a dipole correction. Its k-mesh is 2×2 shifted for structures and 3×3 for energies, which are extrapolated from a Gaussian smearing of 0.2 eV. Each energy had a search for lower electronic states. rev-vdW-DF2's also tested for a magnet, and the other methods have spin only where it found one. Wavenumbers are with the slab held still, so by the reduced mass the stretch of a bond to one of its atoms is too low, by up to about half where that atom is much the lighter. Reactants and products are each at their lowest found, and apart, from runs that aren't among those timed here. Atoms count as bonded within 1.22 times the sum of their covalent radii plus 0.1 Å, and hollows of different stacking aren't told apart.", "search": "The learned potential PET-MAD began 18 scans and 40 guesses with the bonds half made, and refined the lowest, which it also tried at 24 other places. Another learned potential climbed from 32 copies of the lowest tops. DFT tried 3 of the lowest paths, and a lower one may exist. Moves between sites and conformers are taken to be faster than the step. One calculator jumped between all these structures, which is the likely cause of any warning on its trajectory's energy.", "known_errors": ["Against 15 barriers of small molecules on Ru, Rh, Ir and NiAl, derived from measurements (three are those of functionals that match molecular beams, one of them RPBE), the mean absolute error was 0.41 eV (46% of the mean size) in rev-vdW-DF2, 0.50 (55%) in r²SCAN+rVV10, 0.35 (39%) in optB88-vdW and 0.16 (18%) in RPBE. On average rev-vdW-DF2 put the 7 from the gas 0.56 eV (77%) too low, the 5 splittings on the surface 0.29 eV (31%) too low and the 3 recombinations 0.28 eV (22%) too high. In rev-vdW-DF2, 29 differences between them of over 0.2 eV (0.87 on average) were 58% off, and 86% had the right sign. So rev-vdW-DF2 missed our pass mark (0.2 eV and 25%, with differences under 50% off and 85% right in sign). RPBE met it. Trends between faces are barely tested. No measured case had a halogen, a precursor or a large ligand, or was on Mo or a silicide.", "A random 162 steps were searched again on PET-MAD alone, about three times as hard and from another seed. In rev-vdW-DF2 its top was over 0.1 eV lower (about 14% of a typical barrier) in 24, and that much higher in 11. Only 10 of the lower ones were converged saddles that lead to the products, and those were at most 0.5 eV lower.", "As a test of the program alone, VASP made r²SCAN+rVV10 single points on the same structures for 1099 steps of smaller fragments without spin. Its barriers differed from our DFT code's by a mean 0.004 eV (0.6% of their mean size), and by at most 0.03."], "outcome": "The top is a saddle that was converged on DFT's forces, with a negative curvature along its mode. DFT relaxations from its two sides gave the structures before and after it. Those could stop at 0.05 eV/Å, so either may be a shelf and no true minimum.", "top_above_the_reactants_eV": {"rev-vdW-DF2": 1.28, "r²SCAN+rVV10": 1.32, "optB88-vdW": 1.28, "RPBE": 1.54, "range": "0.26 eV, 19% of their mean size (0.04 eV without RPBE)"}, "reaction_energy_eV": {"rev-vdW-DF2": 0.43, "r²SCAN+rVV10": 0.4, "optB88-vdW": 0.46, "RPBE": 0.65, "range": "0.25 eV, 52% of their mean size (0.06 eV without RPBE)", "signs": "agree"}, "rates": {"about": "By transition-state theory, at kT/h over the highest in free energy of the top and the two sides, with no tunnelling, diffusion or count of equivalent paths. Where two fragments meet, a constant is per site, and is to be multiplied by both coverages. The adsorbate's atoms vibrate harmonically on a rigid slab, with imaginary modes and those under 50 cm⁻¹ raised to that, which understates the entropy of what is loosely bound.", "°C": [200, 300, 400], "forward": {"rev-vdW-DF2_zero_point_change_to_the_top_eV": -0.14, "rev-vdW-DF2_prefactor_over_the_top_at_300_°C_per_s": "7.2e+12", "log10_rate_constant_per_s": {"rev-vdW-DF2": [0.6, 2.8, 4.4], "r²SCAN+rVV10": [0.2, 2.5, 4.1], "optB88-vdW": [0.6, 2.8, 4.4], "RPBE": [-2.2, 0.5, 2.4], "range": [2.8, 2.3, 2.0], "range_without_RPBE": [0.4, 0.3, 0.3]}}, "backward": {"rev-vdW-DF2_zero_point_change_to_the_top_eV": -0.01, "rev-vdW-DF2_prefactor_over_the_top_at_300_°C_per_s": "6.5e+12", "log10_rate_constant_per_s": {"rev-vdW-DF2": [3.8, 5.4, 6.5], "r²SCAN+rVV10": [3.0, 4.8, 6.0], "optB88-vdW": [4.1, 5.6, 6.7], "RPBE": [3.3, 5.0, 6.2], "range": [1.1, 0.8, 0.7], "range_without_RPBE": [1.1, 0.8, 0.7]}}}, "in_rev-vdW-DF2": {"apart": {"CHNH*": "C to 1 Al; N to 1 Al", "CH*": "C to 4 Al and 1 Ru", "NH*": "N to 2 Al"}, "along_the_path": {"before": {"eV_against_the_top_on_the_structures_mesh": -1.09, "parting_C1–N3_Å": 1.49, "bonded": "C to 2 Al and 1 Ru; N to 2 Al"}, "top": {"eV_against_the_top_on_the_structures_mesh": 0.0, "parting_C1–N3_Å": 2.27, "bonded": "C to 2 Al and 1 Ru; N to 2 Al"}, "after": {"eV_against_the_top_on_the_structures_mesh": -0.59, "parting_C1–N3_Å": 3.45, "bonded": "C to 2 Al and 2 Ru; N to 2 Al"}}, "at_the_top": {"bonds_to_the_slab_Å": {"C1–Al(s)": [1.92, 2.02], "C1–Ru(s)": [2.26], "N3–Al(s)": [1.9, 1.91]}, "own_bonds_Å": {"C1–H2": 1.1, "N3–H4": 1.03}, "bader_charge_e": -2.65, "bader_charges_e": {"C1": -1.4, "H2": 0.06, "N3": -1.63, "H4": 0.32}, "work_function_eV": {"clean": 3.36, "with_it": 3.44}, "d_band_centre_of_the_bonded_atoms_when_clean_eV": -1.24, "largest_move_of_a_slab_atom_Å": 0.22, "wavenumbers_cm-1": "350i 143 358 432 440 498 537 630 669 834 2962 3344", "structure_Å": "C1 0.00 0.00 0.86; H2 -0.36 -0.22 1.87; N3 1.79 -1.26 1.47; H4 1.99 -1.37 2.47; Ru(s) 0.56 -0.46 -1.29; Al(s) -1.56 -0.99 0.03; Al(s) 0.27 1.76 0.13; Al(s) 2.61 -0.14 0.16; Al(s) 1.08 -2.46 0.17"}}, "run_times": ["a search for a fragment's poses with the learned potential PET-MAD (88 atoms): 147 s on 16 vCPUs (AMD EPYC).", "a search for a step's saddles with the learned potential PET-MAD (88 atoms): 994 s on 16 vCPUs (AMD EPYC).", "rev-vdW-DF2 search for a saddle and its ends in our DFT code, with the learned potential PET-MAD choosing the steps, 2 runs (88 atoms): 466 to 711 s each on 16 vCPUs (AMD EPYC).", "rev-vdW-DF2 relaxation of a slab in our DFT code (84 atoms): 28 s on 16 vCPUs (AMD EPYC).", "rev-vdW-DF2 single point on a slab in our DFT code, with a search for lower electronic states, 3 runs (84 to 88 atoms): 19 to 361 s each on 16 vCPUs (AMD EPYC).", "r²SCAN+rVV10 single point on a slab in our DFT code, with a search for lower electronic states, 2 runs (84 to 88 atoms): 89 to 168 s each on 16 vCPUs (AMD EPYC).", "optB88-vdW single point on a slab in our DFT code, with a search for lower electronic states, 2 runs (84 to 88 atoms): 42 to 61 s each on 16 vCPUs (AMD EPYC).", "RPBE single point on a slab in our DFT code, with a search for lower electronic states, 2 runs (84 to 88 atoms): 21 to 46 s each on 16 vCPUs (AMD EPYC).", "searches for saddles and their ends with a learned potential, and not DFT (88 atoms): 13 s on one shared H100.", "rev-vdW-DF2 force constants of an adsorbate by finite differences in our DFT code (88 atoms): 451 s on 16 vCPUs (AMD EPYC)."]}